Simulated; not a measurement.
{"formula": "Ba2S", "space_group": "P4/nmm", "property": "band gap", "method": {"name": "HSE06, without phonons or spin–orbit coupling", "program": "dft", "known_error": "In our tests HSE06 closed several narrow gaps, of up to 0.3 eV, and an optical one of 0.75 eV. A zero can also be false where the real crystal has a lower symmetry."}, "notes": ["The calculation keeps the crystal's symmetry, so it could miss a gap that needs orbitals or charges to order, or atoms to pair."], "structure": {"origin_choice": 2, "cell": {"a": 4.524, "c": 12.707}, "sites": [["Ba", "2c", 0.25, 0.25, 0.1222], ["Ba", "2c", 0.25, 0.25, 0.6278], ["S", "2c", 0.25, 0.25, 0.8743]], "relaxed_in": "r²SCAN+rVV10", "starting_structure": "a calculated one from the Open Quantum Materials Database"}, "values": {"band_gap_eV": 0.0}, "ground_state": {"method": "r²SCAN+rVV10", "program": "dft", "energy_above_hull_meV_per_atom": 62, "band_gap_eV": 0.0, "magnetic_order": "none"}, "run_times": {"this_property": ["HSE06 single point with band energies (6 atoms, 72 k-points, bands at 5 k-points): 16 s on 16 vCPUs (AMD EPYC)."]}}